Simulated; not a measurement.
{"formula": "GeSi", "space_group": "C2/m", "property": "relaxed structure and formation energy", "method": {"name": "r²SCAN", "program": "dft", "known_error": "On alloys and other crystals with few anions or none in our tests, it missed measured formation enthalpies by 0.05 eV per atom and volumes by 1.5% on average. Its competing phases and elements may have used any of our builds. Put on one zero, their energies agreed within 0.13 meV per atom in nine of ten, but about one magnetic run in fifty ended in another state."}, "notes": ["A learned potential took the relaxation's first steps, and DFT finished it. No distortion of lower symmetry was looked for, except any that an order of spins or orbitals brings, so the crystal may be unstable against one.", "The hull is built from a list of measured and predicted phases of these elements, in the same method. Most of those were relaxed by a learned potential and then loosely by DFT, which in a few left the potential's cell as it was.", "A label such as Ge1 counts that element's sites, in the structure's order.", "The formation energy is relative to diamond Ge and diamond Si."], "values": {"formation_energy_eV_per_atom": 0.058, "energy_above_hull_meV_per_atom": 58, "cohesive_energy_eV_per_atom": 4.22, "band_gap_eV": 1.02, "gap_is_direct": false, "least_direct_gap_eV": 1.22, "density_g_per_cm3": 3.81, "volume_Å3_per_atom": 21.97, "magnetic_order": "none", "dimensions_of_bonding": 3, "is_polar": false, "nearest_neighbours_Å": {"Si–Si": 2.33, "Ge–Si": 2.37}, "neighbours": {"Ge1": "3 Si (2 at 2.41 and 1 at 2.50 Å) and 1 Ge at 2.47 Å", "Ge2": "3 Si (1 at 2.37 and 2 at 2.40 Å) and 1 Ge at 2.43 Å", "Ge3": "3 Si (1 at 2.39 and 2 at 2.41 Å) and 1 Ge at 2.43 Å", "Si1": "1 Si at 2.35 Å and 3 Ge (2 at 2.41 and 1 at 2.50 Å)", "Si2": "1 Si at 2.33 Å and 3 Ge (1 at 2.39 and 2 at 2.40 Å)", "Si3": "1 Si at 2.33 Å and 3 Ge (1 at 2.37 and 2 at 2.41 Å)"}, "lowest_mixture_of_other_formulas": [{"formula": "Ge", "share_of_atoms": 0.5}, {"formula": "Si", "share_of_atoms": 0.5}], "energy_above_that_mixture_meV_per_atom": 58}, "measured": ["Measured on Si0.5Ge0.5 (alloy, amorphous): optical gap 1.43 eV (film, hydrogenated a-Si,Ge:H, about 50 at.% Ge, magnetron sputtered, Tauc plot).", "Measured on Si0.5Ge0.5 (alloy, amorphous): optical gap 1.45 eV (film, hydrogenated a-Si,Ge:H, about 50 at.% Ge, glow discharge, Tauc plot)."], "structure": {"cell": {"a": 17.648, "b": 3.922, "c": 7.619, "beta": 90.57}, "sites": [["Ge", "4i", 0.0579, 0, 0.4107], ["Ge", "4i", 0.2999, 0, 0.254], ["Ge", "4i", 0.3698, 0, 0.9812], ["Si", "4i", 0.0565, 0, 0.083], ["Si", "4i", 0.2781, 0, 0.7481], ["Si", "4i", 0.3677, 0, 0.5248]], "relaxed_in": "r²SCAN", "before_relaxation": {"source": "a calculated one from the Open Quantum Materials Database", "space_group": "C2/m", "cell": {"a": 17.727, "b": 3.955, "c": 7.687, "beta": 90.77}, "sites": [["Ge", "4i", 0.0579, 0, 0.4092], ["Ge", "4i", 0.3001, 0, 0.2551], ["Ge", "4i", 0.37, 0, 0.9814], ["Si", "4i", 0.0564, 0, 0.0828], ["Si", "4i", 0.278, 0, 0.748], ["Si", "4i", 0.3675, 0, 0.5269]]}}, "notes_on_the_results": {"notes": ["Another structure of this formula, one from the Materials Project in space group P2_1, lies 50 meV per atom below the crystal. That structure has a formation energy of 0.008 eV per atom and 21.4 Å³ per atom, and is listed with 32 atoms in its primitive cell. On its own mesh of k-points, that structure's gap is 0.7 eV in r²SCAN (a full calculation, which looks between those k-points, may find it up to 1 eV narrower, or closed).", "No moments survive from a start with parallel spins.", "The band gap is indirect, from Γ to a point near k = (0, 0.48, 0). The least direct gap lies at Γ. Here k is in the reciprocal axes of the conventional cell.", "At its size, the gap in r²SCAN is typically 20 to 40% too narrow, by our tests, and can be under half the real one."]}, "run_times": {"relaxation_and_ground_state": ["The learned potential PET-MAD, first guess at the structure, which DFT may not use (12 atoms): 11 s on 4 vCPUs (AMD EPYC).", "r²SCAN single point, 2 runs (12 atoms): 12 s (36 k-points, spin-polarised) and 17 s (160 k-points) on 4 vCPUs (AMD EPYC).", "r²SCAN relaxation (12 atoms, 36 k-points, 6 steps): 12 s on 4 vCPUs (AMD EPYC).", "r²SCAN relaxation (12 atoms, 160 k-points, 5 steps): 10 s on 16 vCPUs (AMD EPYC).", "r²SCAN single point with band energies (12 atoms, 36 k-points, bands at 88 k-points): 10 s on 16 vCPUs (AMD EPYC).", "r²SCAN single point with band energies (12 atoms, 36 k-points, bands at 18 k-points): 8 s on 4 vCPUs (AMD EPYC).", "Together these used 9.3 vCPU-minutes."]}}